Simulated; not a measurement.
{"formula": "YRuF6", "space_group": "R-3", "property": "refractive index and optical absorption", "method": {"name": "r²SCAN by independent particles, moved to HSE06's gap, without excitons, local fields, phonons or spin–orbit coupling", "program": "dft", "known_error": "We have no test on magnets, and in our tests on 54 other crystals with direct gaps over 1.2 eV, it missed the refractive index measured below the gap by 3% on average."}, "notes": ["The onsets share the error of HSE06's gap. In our one test on a magnet of a 4d or 5d metal HSE06's gap was about 2 eV wider than the measured one, and in 44 magnetic insulators of 3d metals it missed by 0.7 eV on average.", "Coordinates of k are in the reciprocal axes of the conventional cell.", "The remaining notes are on the crystal's structure and ground state.", "r²SCAN can choose the wrong magnetic order, or give one to a crystal that really has none."], "caution": "Some of these results are doubtful; see the notes after them.", "structure": {"cell": {"a": 5.408, "c": 14.527}, "sites": [["Y", "3a", 0, 0, 0], ["Ru", "3b", 0, 0, 0.5], ["F", "18f", -0.0511, 0.3002, 0.9133]], "relaxed_in": "r²SCAN", "starting_structure": "a calculated one from the Open Quantum Materials Database"}, "values": {"refractive_index_at_long_wavelengths": 1.54, "electronic_permittivity": 2.37, "refractive_index_at_589_nm": 1.56, "refractive_index_at_589_nm_by_polarisation": {"across c": 1.55, "along c": 1.57}, "birefringence_at_long_wavelengths": 0.008, "birefringence_at_589_nm": 0.013, "abbe_number": 25, "onset_of_direct_absorption_at_1_per_μm_eV": 2.81, "onset_above_band_gap_eV": 0.12, "onset_of_direct_absorption_at_10_per_μm_eV": 7.15, "direct_absorption_at_589_nm_per_μm": 0, "efficiency_of_an_ideal_solar_cell_0.5_μm_thick_by_direct_absorption_percent": 1.9}, "ground_state": {"method": "r²SCAN", "program": "dft", "energy_above_hull_meV_per_atom": 81, "magnetic_order": "ferromagnetic", "kind_of_order_is_decided_in_this_method": false}, "notes_on_the_results": {"notes": ["Every transition is moved up by 1.92 eV, which makes the least direct gap 2.81 eV, as in HSE06. The band gap in HSE06 is 2.69 eV, and without phonons nothing is absorbed between the two.", "The transition across r²SCAN's least direct gap, at a point near k = (0.1, 0.12, 1.16), is forbidden or nearly so: its Kane energy 2|p|²/m is under 0.01 eV. No transition at that point up to 3.0 eV higher has a mean Kane energy of 1 eV.", "Up to 10 eV, the mean ε₂, smoothed by 0.1 eV, has peaks of 0.15 at 4.8 eV and 1.7 at 7.4 eV.", "Sunlight (AM1.5G) offers 4.1 mA/cm² above the band gap of 2.69 eV, of which a film 500 nm thick on a mirror, with no reflection at its front, absorbs 0.9 by direct transitions. With only the radiative loss of a perfect absorber with that gap, a film's efficiency would be 1.9%. That is as uncertain as the absorption near the edge.", "The shift exceeds the gap that it corrects, so the strength of the absorption near the edge is uncertain. Where that absorption is strong, the index is uncertain too, even at long wavelengths. In a magnet one shift for all transitions is crude, and those within an ion's own shell, which colour many such crystals, are missing.", "The remaining notes are on the crystal's structure and ground state.", "The magnetic order is undecided, since the lowest states are too close to rank with confidence.", "The gap depends on the order: in r²SCAN and on the same k-points, another state, with opposed spins and no net moment, has a gap that is 0.09 eV wider.", "Without a U, the gap in r²SCAN of a compound with moments on an open d shell can be several times too narrow.", "The ground state leaves out spin–orbit coupling, which is strong on Ru, and can change or remove the moments, and with them the order and any gap."]}, "run_times": {"this_property": ["HSE06 single point with band energies (8 atoms, 4×4×4 k-mesh, bands at 1 k-point, spin-polarised): 14 s on 16 vCPUs (AMD EPYC).", "r²SCAN single point with independent-particle optics (8 atoms, 400 k-points, 72 bands, k·p interpolation between the k-points, spin-polarised): 68 s on 4 vCPUs (AMD EPYC).", "r²SCAN single point with independent-particle optics (8 atoms, 400 k-points, 1 k-point for the optics, 22 empty bands, spin-polarised): 40 s on 4 vCPUs (AMD EPYC).", "Together these used 11 vCPU-minutes."]}}